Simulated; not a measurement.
{"formula": "Ba2CrN3", "space_group": "Cmce", "property": "relaxed structure and formation energy", "method": {"name": "r²SCAN", "program": "dft", "known_error": "On magnetic metals in our tests, it missed measured formation enthalpies by 0.08 eV per atom and volumes by 2% on average. Its competing phases and elements may have used any of our builds. Put on one zero, their energies agreed within 0.13 meV per atom in nine of ten, but about one magnetic run in fifty ended in another state."}, "notes": ["A learned potential took the relaxation's first steps, and DFT finished it. No distortion of lower symmetry was looked for, except any that an order of spins or orbitals brings, so the crystal may be unstable against one.", "The hull is built from a list of measured and predicted phases of these elements, in the same method. Most of those were relaxed by a learned potential and then loosely by DFT, which in a few left the potential's cell as it was.", "In our tests the cohesive energies of 22 transition metals missed by 0.4 eV per atom on average, and a compound carries its elements' errors in proportion.", "A label such as Ba1 counts that element's sites, in the structure's order.", "The formation energy is relative to bcc Ba, antiferromagnetic bcc Cr and N₂ molecules.", "The relaxed crystal is itself among the listed phases, one from the Materials Project.", "r²SCAN can give a metal moments that are too large, or that the real one lacks, and can choose the wrong order."], "caution": "Some of these results are doubtful; see the notes after them.", "structure": {"cell": {"a": 5.799, "b": 11.552, "c": 12.879}, "sites": [["Ba", "8f", 0, 0.0598, 0.1421], ["Ba", "8f", 0, 0.1429, 0.5806], ["Cr", "8f", 0, 0.2413, 0.3321], ["N", "8e", 0.25, 0.2678, 0.25], ["N", "8f", 0, 0.0962, 0.3681], ["N", "8f", 0, 0.1675, 0.9406]], "relaxed_in": "r²SCAN", "before_relaxation": {"source": "a calculated one from the Materials Project", "space_group": "Cmce", "cell": {"a": 5.849, "b": 11.7, "c": 12.947}, "sites": [["Ba", "8f", 0, 0.0609, 0.1407], ["Ba", "8f", 0, 0.1432, 0.5818], ["Cr", "8f", 0, 0.2403, 0.332], ["N", "8e", 0.25, 0.2669, 0.25], ["N", "8f", 0, 0.0959, 0.3675], ["N", "8f", 0, 0.168, 0.9406]]}}, "values": {"formation_energy_eV_per_atom": -1.001, "energy_above_hull_meV_per_atom": 44, "cohesive_energy_eV_per_atom": 4.66, "band_gap_eV": 0.0, "states_at_fermi_level_per_eV_per_atom": 0.14, "unenhanced_sommerfeld_coefficient_mJ_per_K2_per_mol_of_atoms": 0.32, "density_g_per_cm3": 5.68, "volume_Å3_per_atom": 17.97, "magnetic_order": "antiferromagnetic", "kind_of_order_is_decided_in_this_method": true, "net_moment_μB_per_formula_unit": 0.0, "dimensions_of_bonding": 3, "is_polar": false, "nearest_neighbours_Å": {"Cr–N": 1.74, "Ba–N": 2.79}, "neighbours": {"Ba1": "7 N at 2.83 to 3.13 Å", "Ba2": "7 N at 2.79 to 2.93 Å", "Cr": "4 N (1 at 1.74, 1 at 1.75 and 2 at 1.82 Å) [CrN₄ tetrahedron]", "N1": "2 Cr at 1.82 Å (161° apart) and 4 Ba (2 at 2.82 and 2 at 3.13 Å)", "N2": "1 Cr at 1.74 Å and 5 Ba at 2.79 to 2.94 Å", "N3": "1 Cr at 1.75 Å and 5 Ba at 2.83 to 2.93 Å"}, "shortest_distances_of_other_pairs_Å": {"Ba–Cr": 3.22, "Ba–Ba": 3.53, "Cr–Cr": 3.59}, "lowest_mixture_of_other_formulas": [{"formula": "Ba3CrN4", "space_group": "Pbca", "share_of_atoms": 0.889, "formation_energy_eV_per_atom": -1.035, "structure_is_by_analogy": true}, {"formula": "CrN", "space_group": "Fm-3m", "share_of_atoms": 0.111, "formation_energy_eV_per_atom": -0.862, "structure_is_from": "the Materials Project"}], "energy_above_that_mixture_meV_per_atom": 15}, "notes_on_the_results": {"notes": ["The states at the Fermi level are averaged over about 0.1 eV. Its bands overlap so little that this average may be what gives it most of them, so they and the Sommerfeld coefficient are only rough.", "Through its 7 N, Ba1 shares faces with 3 Ba and 1 Cr, edges with 5 Ba and 2 Cr, and corners with 7 Ba and 2 Cr. Through its 7 N, Ba2 shares a face with 1 Ba, edges with 7 Ba and 4 Cr, and corners with 9 Ba and 1 Cr. Through its 4 N, Cr shares a face with 1 Ba, edges with 6 Ba, and corners with 3 Ba and 2 Cr (Cr–N–Cr 161°).", "The crystal lies 44 meV per atom above another structure of this formula, one built by analogy with a form of Sr₂CrN₃, in space group P-1. That structure has a formation energy of −1.045 eV per atom and 18.0 Å³ per atom, and is listed with 12 atoms in its primitive cell. On its own mesh of k-points, that structure's gap is 0.8 eV in r²SCAN (a full calculation, which looks between those k-points, may find it up to 1 eV narrower, or closed).", "In its magnetic order, a distortion shifts atoms by up to 0.02 Å, which is averaged out in the structure that is given.", "Any gap is under 0.05 eV, as the valence and conduction bands touch or nearly do. They are at most 0.04 eV apart.", "Its bands, in r²SCAN, touch or overlap only slightly, and that functional can close a real gap."]}, "run_times": {"relaxation_and_ground_state": ["The learned potential PET-OMat, first guess at the structure, which DFT may not use (24 atoms): 13 s on 4 vCPUs (Intel Xeon).", "r²SCAN single point, 20 runs: from 12 s (24 atoms, 80 k-points, light settings) to 3.4 min (24 atoms, 240 k-points, spin-polarised) on 4 vCPUs, summing to 21 min.", "r²SCAN single point, 5 runs (48 atoms, spin-polarised): from 29 s (54 k-points, light settings) to 1.9 min (120 k-points) on 16 vCPUs, summing to 5.6 min.", "r²SCAN relaxation, 5 runs (spin-polarised): from 54 s (24 atoms, 120 k-points, 7 steps) to 3.0 min (24 atoms, 120 k-points, 9 steps) on 16 vCPUs (AMD EPYC), summing to 8.6 min.", "r²SCAN relaxation (24 atoms, 120 k-points, 5 steps): 31 s on 4 vCPUs (AMD EPYC 9R45).", "r²SCAN single point with band energies, 3 runs (48 atoms, 120 k-points, spin-polarised): from 2.2 min (bands at 17 k-points) to 5.5 min (bands at 189 k-points) on 16 vCPUs (AMD EPYC), summing to 11 min.", "Together these used 8.2 vCPU-hours."]}}